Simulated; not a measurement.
{"formula": "Sc5CoPd4", "space_group": "P4/mmm", "property": "magnetic moments under pressure", "method": {"name": "r²SCAN, from cells of slightly less and more volume with the shape and atoms relaxed, at 0 K", "program": "dft", "known_error": "In our tests of r²SCAN on three strongly magnetic metals, the net moment's fall with pressure was within 12% of the measured one in two of them, but three times too small in YFe₂, and in 29 crystals whose d ln m/d ln V was 1 or more, another meta-GGA found no magnetic order in half, and typically differed by a factor of two in the rest."}, "notes": ["The remaining notes are on the crystal's structure and ground state.", "r²SCAN puts the magnetic metals Cr, Fe and Co too low in energy beside many of their compounds, so one that has been made can seem unstable, most of all where that element is among its competing phases.", "r²SCAN can give a metal moments that are too large, or that the real one lacks, and can choose the wrong order."], "caution": "The crystal's structure or ground state is in some doubt; see the notes after the results.", "structure": {"cell": {"a": 3.25, "c": 16.498}, "sites": [["Sc", "1a", 0, 0, 0], ["Sc", "2g", 0, 0, 0.2036], ["Sc", "2g", 0, 0, 0.4077], ["Co", "1d", 0.5, 0.5, 0.5], ["Pd", "2h", 0.5, 0.5, 0.1027], ["Pd", "2h", 0.5, 0.5, 0.3038]], "relaxed_in": "r²SCAN", "starting_structure": "a calculated one from the Alexandria database"}, "values": {"log_moment_slope_with_log_volume": 1.4, "hydrostatic_bulk_modulus_GPa": 116}, "ground_state": {"method": "r²SCAN", "program": "dft", "energy_above_hull_meV_per_atom": 7, "magnetic_order": "ferromagnetic", "kind_of_order_is_decided_in_this_method": false}, "notes_on_the_results": {"notes": ["With 2% less and more volume (steps of 0.02 in ln V), and the shape and atoms relaxed, in the same magnetic order, the pressure changes by +2.42 and −2.22 GPa, which is a bulk modulus of 116 GPa. Each 1% of volume changes a by 0.36% and c by 0.28%.", "The integral of the spin density's size, which is 0.25 μB per atom, changes by −2.90% when squeezed and by +2.71% when stretched, so d ln m/d ln V is 1.40. The net moment changes by −0.016 and +0.017 μB per formula unit.", "The remaining notes are on the crystal's structure and ground state.", "The magnetic order is undecided, since the lowest states are too close to rank with confidence."]}, "run_times": {"this_property": ["r²SCAN relaxation in a fixed cell, 7 runs (10 atoms, 484 k-points, spin-polarised): from 24 s (1 step) to 46 s (4 steps) on 16 vCPUs (Intel Xeon), summing to 3.7 min."]}}